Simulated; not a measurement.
{"formula": "MnCoRhSb", "space_group": "F-43m", "property": "Bader charges", "method": {"name": "r²SCAN, with Bader's analysis of the density", "program": "our DFT code", "known_error": "In our tests on over 100 crystals, our DFT code's and VASP's mean charges of an element differed by 0.01 e in the median, and by about 0.3 e at most, in perchlorates, where our DFT code's match a calculation with all the electrons."}, "notes": ["A Bader charge is not an oxidation state: in a salt it's usually smaller, and in an alloy it also counts how the atoms share the space.", "Our own script averages the atoms' charges, and gives any maximum of the density on a bond between two like atoms of a non-metal or metalloid to those atoms.", "Electrons between the atoms, as in an electride, count as an atom's unless the density has a maximum there.", "The values leave out spin–orbit coupling.", "The remaining notes are on the crystal's structure and ground state.", "r²SCAN puts the magnetic metals Cr, Fe and Co too low in energy beside many of their compounds, so one that has been made can seem unstable, most of all where that element is among its competing phases.", "r²SCAN can give a metal moments that are too large, or that the real one lacks, and can choose the wrong order."], "values": {"mean_charges_e": {"Mn": 0.76, "Co": -0.03, "Rh": -0.88, "Sb": 0.15}, "mean_basin_volumes_Å3": {"Mn": 10.9, "Co": 12.5, "Rh": 17.4, "Sb": 17.9}}, "structure": {"cell": {"a": 6.168}, "sites": [["Mn", "4a", 0, 0, 0], ["Co", "4c", 0.25, 0.25, 0.25], ["Rh", "4d", 0.75, 0.75, 0.75], ["Sb", "4b", 0.5, 0.5, 0.5]], "relaxed_in": "r²SCAN", "starting_structure": "a calculated one from the Open Quantum Materials Database"}, "ground_state": {"method": "r²SCAN", "program": "our DFT code", "energy_above_hull_meV_per_atom": 49, "magnetic_order": "ferromagnetic"}, "run_times": {"this_property": ["Our DFT code, r²SCAN single point with Bader charges (4 atoms, 15×15×15 k-mesh, spin-polarised): 58 s on 4 vCPUs (AMD EPYC)."]}}